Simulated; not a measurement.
{"what": "Modifying a surface, as before an etch: O replaced by 2 Cl, on bare hexagonal La₂O₃(0001)", "coverage": "9 exchanges in the cell, which is 7.5 per nm², or 1 for each (1×1) cell of the unreconstructed face", "series": "The coverage changes, through 1, 2, 4, 7 and 9 in the cell.", "method": "Plane-wave PAW DFT in our DFT code, with a smooth cutoff centred on 570 eV, a Γ-centred 2×2 mesh, a dipole correction, and Gaussian smearing of 0.02 eV, extrapolated to zero. Slabs and gases were relaxed in r²SCAN+rVV10. RPBE, rev-vdW-DF2 and HSE06 are single points on the r²SCAN+rVV10 structures and lattice, and of those only rev-vdW-DF2 has dispersion. The cell keeps the untreated lattice, so a modified layer can be strained. Energies have no zero-point, thermal or spin–orbit terms, and none is a barrier. Each slab's energy had a search for lower electronic states, spin-polarised ones included (a lighter one in HSE06). Each gas is the lowest of a few shapes, in each functional's own lowest spin, which needn't be the measured ground state.", "starting_surface": "La₃₆O₅₄, over 120.3 Å². The slab was cut from the bulk crystal, with 2 layers of five planes, of which the lowest is held. Its back is bare and relaxed.", "search": "Basin hopping with short anneals, on the learned potentials PET-MAD-XS and PET-MAD-S (1.6), which have no spin, tried 36,797 structures, with the added atoms on the surface, in its bonds and beneath it. From the lowest, 200 more were tried on another learned potential. The lowest structures at a neighbouring coverage (after a further search) and with other added elements were also tried here, first on a learned potential. The surface's own atoms could move, but none was added or lost beyond the exchange, which fixes only the net composition. A structure didn't count if a molecule had come off, if two like added atoms had bonded, if one lay among the held atoms, or if it stood over 6 Å above the starting top. DFT calculated 16 of them and relaxed 1, with PET-MAD-S choosing the optimiser's steps. The lowest in this cell needn't be the real surface's form, nor one that it can reach.", "known_errors": "This surface's values haven't been checked against measurements. On elemental metals, r²SCAN+rVV10 overbound 14 measured adatoms by a mean 12% of their bonds (0.41 eV), and RPBE erred by 5%. Against nine measured enthalpies of reactions among main-group gases, the bare electronic energies were off by a mean 2% (0.16 eV) in r²SCAN+rVV10, 8% in RPBE, 5% in rev-vdW-DF2 and 2% in HSE06. Against four of tungsten's fluorides, which also lack spin–orbit coupling, r²SCAN+rVV10 overbound by a mean 7% (0.9 eV). Removal energies haven't been checked against measurements, and aren't etch rates. They can jump by several eV between coverages, with how well the hole heals. Of about 1,600 whose remaining atoms another calculation also reached, a fifth were over 10% lower with the rest in its lowest known form. RPBE's removal energies can be far below the others'. In one test each on Si, TiN and HfO₂, relaxing the slabs in RPBE at its own volume raised them by 1, 5 and 19% (up to 0.65 eV), which closed under a fifth of that difference. A second search, twice as hard and from another seed, ended over 0.05 eV a cell above or below the first in 3 of 78 plain overlayers, and in 33 of 76 rebuilt layers. Those 33 differed by a median 3% of the mean reaction energy (0.04 eV), and four by over 10%. On the same structures and one k-point, VASP differed from our DFT code by a mean 0.7% in both 173 reaction energies (0.01 eV) and 100 removal energies (0.03 eV). Lower structures can still have been missed. A rebuilt layer's shift of levels depends on the structure that its search ended in, which all the methods share. In 76 such layers a second search moved it by a mean 22% (0.24 eV) in r²SCAN+rVV10, and by up to 2 eV, with a change of sign. It moved 78 plain overlayers' shifts by a mean 4%, and seven of those by 0.05 to 0.5 eV.", "lowest_structure_in_r²SCAN+rVV10": "Back bonds broken in the cell, besides those of the atoms that were exchanged: 9. Added atoms that lie beneath a neighbour: 9. Atoms other than H, N, O, S and halogens that lie over 1.2 Å from the starting places that they best match: 9 La (up to 4.9 Å; 6 lifted by over 1.5 Å, and at most 4.3). With so many moved, another matching of the atoms could give far fewer broken and new bonds. New bonds among the surface's own atoms: 6 La–O.", "reaction_energies_eV (negative is downhill)": [{"reaction": "O(surface) + 2 HCl(g) → 2 Cl(surface) + H₂O(g)", "mean_from_the_starting_surface": {"r²SCAN+rVV10": -2.82, "RPBE": -2.25, "rev-vdW-DF2": -2.55, "HSE06": -2.75}, "methods_on_its_sign": "they agree", "mean_from_7_to_9_in_the_cell": {"r²SCAN+rVV10": -2.51, "RPBE": -1.71, "rev-vdW-DF2": -2.27, "HSE06": -2.21}}, {"reaction": "O(surface) + Cl₂(g) → 2 Cl(surface) + 1/2 O₂(g)", "mean_from_the_starting_surface": {"r²SCAN+rVV10": -2.25, "RPBE": -1.7, "rev-vdW-DF2": -1.85, "HSE06": -2.09}, "methods_on_its_sign": "they agree"}], "taking_off_an_atom": {"about": "The energy to take one atom of the surface into the gas, alone or with ligands from within 5 Å. PET-MAD-S ranked up to 12 unlike atoms that have enough within that reach, mostly with only their own and the nearest others, and DFT relaxed what the easiest of those left behind. That had no further search, so each value is an upper bound on its reaction's energy in this cell. A lone atom was taken from a modified site. Bonds and moves are net changes, since a like atom can drop into the hole. Only these products were tried.", "from_this_surface": [{"leaves_as": "LaCl₃(g)", "its_unpaired_electrons_in_r²SCAN+rVV10": 0, "energy_eV": {"r²SCAN+rVV10": 5.23, "RPBE": 2.95, "rev-vdW-DF2": 4.82, "HSE06": 4.21}, "methods_on_the_sign": "they agree", "bonds_cut": {"La–Cl": 7, "La–O": 1}, "its_ligands": "It had 3 of its 3 ligands already.", "atoms_tried": 2, "largest_move_of_the_rest_Å": 0.41}]}, "the_modified_layer": {"about": "All in r²SCAN+rVV10, as means over each group. For the surface's own atoms, two numbers are the values before and after the modification. Bonds are judged by distance. A back bond joins two of the starting surface's atoms, other than H and terminal groups, and counts as broken once it's 25% longer or another atom has gone into it. ICOHP (more negative for a stronger covalent bond, and not a bond energy) and the bond order ICOBI come from our DFT code's own, still provisional projection, and compare only between bonds of the same elements. Bader's charges are left out where their basins are in doubt. Löwdin's depend on the projection, and show only trends.", "added_atoms": [{"atoms": "9 Cl, bonded to 4 La, with at least one of those over 0.6 Å above it", "height_over_those_Å": 0.53, "Bader_charge_e": -0.77, "Löwdin_charge_e": -0.3, "Cl–La": {"length_Å": 3.091, "range_Å": [2.96, 3.29], "ICOHP_eV": -1.79, "ICOBI": 0.26}}, {"atoms": "6 Cl, bonded to 2 La", "height_over_those_Å": 0.99, "Bader_charge_e": -0.72, "Löwdin_charge_e": -0.32, "Cl–La": {"length_Å": 2.826, "ICOHP_eV": -3.26, "ICOBI": 0.53}}, {"atoms": "3 Cl, bonded to 3 La", "height_over_those_Å": 1.22, "Bader_charge_e": -0.71, "Löwdin_charge_e": -0.25, "Cl–La": {"length_Å": 2.912, "range_Å": [2.89, 2.96], "ICOHP_eV": -2.46, "ICOBI": 0.39}}], "lowest_and_highest_added_atom_over_the_starting_top_Å": [-1.61, 5.43], "mean_distance_to_the_nearest_like_added_atom_Å": {"Cl": 3.55}, "the_surface's_atoms": [{"atoms": "3 La, bonded to 1 Cl of the added atoms", "rise_Å": 0.22, "Bader_charge_e": [2.08, 2.15], "change_of_Löwdin_charge_e": 0.09, "back_bonds_an_atom": {"before": 7.0, "kept": 6.0, "lost_in_the_exchange": 1.0}, "kept_back_bonds": {"to": "O", "length_Å": [2.49, 2.488], "ICOHP_eV": [-3.25, -3.07], "ICOBI": [0.458, 0.43]}}, {"atoms": "6 La, bonded to 2 Cl of the added atoms", "rise_Å": -0.05, "Bader_charge_e": [2.08, 2.07], "change_of_Löwdin_charge_e": -0.08, "back_bonds_an_atom": {"before": 7.0, "kept": 4.5, "lost_in_the_exchange": 2.5}, "kept_back_bonds": {"to": "O", "length_Å": [2.418, 2.347], "ICOHP_eV": [-3.64, -4.14], "ICOBI": [0.505, 0.579]}}, {"atoms": "3 La, bonded to 4 Cl of the added atoms", "rise_Å": 0.37, "Bader_charge_e": [2.09, 2.09], "change_of_Löwdin_charge_e": -0.13, "back_bonds_an_atom": {"before": 6.0, "kept": 3.0, "broken": 1.0, "lost_in_the_exchange": 2.0, "new": {"O": 1.0}}, "kept_back_bonds": {"to": "O", "length_Å": [2.472, 2.31], "ICOHP_eV": [-3.68, -4.56], "ICOBI": [0.558, 0.66]}}, {"atoms": "3 lifted La, bonded to 4 Cl of the added atoms", "rise_Å": 1.73, "Bader_charge_e": [2.09, 2.11], "change_of_Löwdin_charge_e": -0.15, "back_bonds_an_atom": {"before": 6.0, "kept": 2.0, "broken": 1.0, "lost_in_the_exchange": 3.0, "new": {"O": 1.0}}, "kept_back_bonds": {"to": "O", "length_Å": [2.348, 2.438], "ICOHP_eV": [-4.56, -3.34], "ICOBI": [0.679, 0.477]}}, {"atoms": "3 lifted La, bonded to 6 Cl of the added atoms", "rise_Å": 4.32, "Bader_charge_e": [2.09, 2.1], "change_of_Löwdin_charge_e": -0.15, "back_bonds_an_atom": {"before": 6.0, "kept": 1.0, "broken": 1.0, "lost_in_the_exchange": 4.0}, "kept_back_bonds": {"to": "O", "length_Å": [2.347, 2.301], "ICOHP_eV": [-4.56, -4.68], "ICOBI": [0.679, 0.712]}}], "broken_back_bonds_in_the_cell": 9}, "levels_eV": {"about": "The edges are the highest filled and lowest empty levels on the mesh, from the vacuum over the top face. The whole slab's are often states of its untreated back, so the upper half's take only levels with a third or more of their weight above about the starting slab's middle, and can jump by 1 eV or more as a level crosses that share. They are a thin slab's, which may be surface states, and aren't the bulk's ionisation energy or electron affinity.", "edges": {"r²SCAN+rVV10": {"before": {"whole_slab": [-5.77, -1.34], "upper_half": [-5.77, -1.35]}, "after": {"whole_slab": [-7.41, -3.8], "upper_half": [-7.56, -3.8]}}, "HSE06": {"before": {"whole_slab": [-6.39, -1.05], "upper_half": [-6.39, -1.05]}, "after": {"whole_slab": [-8.05, -3.51], "upper_half": [-8.34, -3.51]}}}, "rise_of_the_vacuum_level_over_the_held_atoms'_potential": {"r²SCAN+rVV10": 1.65, "RPBE": 1.69, "rev-vdW-DF2": 1.54, "HSE06": 1.67}}, "other_structures": {"others_that_r²SCAN+rVV10_relaxed_to_within_0.01_to_0.2_eV_a_cell": 0}, "structure": {"about": "Relaxed in r²SCAN+rVV10, in Cartesian Å, and without its 45 deepest atoms.", "cell": [[11.786, 0.0, 0.0], [-5.893, 10.207, 0.0], [0.0, 0.0, 30.0]], "added": ["Cl 7.85 4.52 17.70", "Cl 3.92 4.52 17.70", "Cl 0.00 4.52 17.70", "Cl 7.85 1.38 16.34", "Cl 3.92 1.38 16.34", "Cl 0.00 1.38 16.34", "Cl 7.85 4.99 14.31", "Cl 0.00 4.99 14.31", "Cl 3.92 4.99 14.31", "Cl 0.00 9.23 13.66", "Cl -3.93 9.23 13.66", "Cl 3.92 9.23 13.66", "Cl 7.85 6.31 10.85", "Cl 0.00 6.31 10.85", "Cl 3.92 6.31 10.85", "Cl -1.97 10.01 10.67", "Cl 5.89 10.01 10.67", "Cl 1.96 10.01 10.67"], "others": ["La 5.89 3.47 15.98", "La -1.97 3.47 15.98", "La 1.96 3.47 15.98", "O 9.82 2.39 13.95", "O 5.89 2.39 13.95", "O 1.96 2.39 13.95", "La 7.85 1.05 13.40", "La 0.00 1.05 13.40", "La 3.92 1.05 13.40", "La 1.96 3.95 12.03", "La -1.97 3.95 12.03", "La 5.89 3.95 12.03", "O 7.85 2.74 11.80", "O 0.00 2.74 11.80", "O 3.92 2.74 11.80", "O -1.97 3.53 9.79", "O 1.96 3.53 9.79", "O 5.89 3.53 9.79", "La 3.92 2.38 8.90", "La 0.00 2.38 8.90", "La 7.85 2.38 8.90", "La -3.93 9.08 8.66", "La 0.00 9.08 8.66", "La 3.92 9.08 8.66", "La -1.97 5.59 8.61", "La 1.96 5.59 8.61", "La 5.89 5.59 8.61", "O 1.96 1.05 8.13", "O 5.89 1.05 8.13", "O 9.82 1.05 8.13", "O -1.97 7.95 8.07", "O 1.96 7.95 8.07", "O 5.89 7.95 8.07", "O 0.00 4.58 7.95", "O 3.92 4.58 7.95", "O 7.85 4.58 7.95"]}, "run_times": ["r²SCAN+rVV10 relaxation of the starting surface in our DFT code, with other functionals' single points (90 atoms): 2,592 s on 16 vCPUs (Intel Xeon).", "r²SCAN+rVV10 relaxations of a gas in our DFT code, with other functionals' single points, 5 runs (2 to 4 atoms): 93 to 800 s each on 8 vCPUs (AMD EPYC, Intel Xeon).", "relaxations with the treatment undone, on the learned potential PET-MAD-S (1.6): 94 s on 16 vCPUs (AMD EPYC).", "HSE06 single points in our DFT code, from r²SCAN+rVV10's states, 2 runs (90 to 99 atoms): 48 to 73 s each on one H100.", "basin hopping on the learned potentials PET-MAD-XS and PET-MAD-S (1.6), 3 runs (99 atoms): 2,471 to 2,672 s each on 16 vCPUs (AMD EPYC, Intel Xeon).", "random changes to structures, with no calculation: 6 s on 4 vCPUs (Intel Xeon).", "relaxations with a learned potential, and not DFT, 2 runs (99 atoms): 1 to 16 s each on one shared H100.", "r²SCAN+rVV10 relaxations of a coverage's candidates in our DFT code, with other functionals' single points (99 atoms): 1,674 s on 16 vCPUs (AMD EPYC).", "r²SCAN+rVV10 relaxations of the surfaces that products leave behind, in our DFT code, with other functionals' single points (95 atoms): 892 s on 16 vCPUs (AMD EPYC)."]}